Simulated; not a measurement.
{"material": "C2/m TaSb₂(20-1) on Pnnm PtGe₂(010)", "family": "joints between two conductors", "design": {"substrate": "PtGe2", "film": "TaSb2", "fit": 1}, "method": "One abrupt interface between two stoichiometric slabs in vacuum, at 0 K, with the film strained to the substrate. Indices are on the axes of each space group's standard setting. Each crystal was relaxed beforehand in r²SCAN+rVV10 in VASP. The learned potential PET-MAD ranked its faces and endings, and with D3 chose the arrangement, and but for magnetic metals and some other magnets set the film's thinning and inner displacements and each slab's far face, which DFT holds as they are. r²SCAN+rVV10 in our DFT code (PAW, 480 eV, dipole correction) relaxed up to 6 Å on each side of the interface, and the same atoms of each slab alone, for up to three pairs of endings. The values are those of the pair with the highest work of separation less the cost of its two cuts, which is the potential's less what the bare slabs gain in DFT.", "check_against_measurements": {"summary": "The works were compared with published values for 30 pairs. The 6 pairs of solid elements, whose values rest on estimated surface energies, were 0.27 J/m² off (root mean square), but the 24 of a metal on a carbide, nitride or boride, mostly measured as liquid drops and then raised by 28% (the median by which the solid metals' calculated surface energies exceed their liquids' measured surface tensions), were 1.3 J/m² too high on average, and their differences hardly beat predicting none (1.15 against 1.26 J/m²). The work functions of 41 faces, nearly all of elements, were 0.31 eV off, and 0.11 eV too low on average. Works between other compounds, and the distance, are unchecked. About a fifth of the library was added after this comparison: most of its magnets, ordered alloys and semimetals, every crystal of over 24 atoms, and those with Pr, Nd or a noble gas.", "properties": {"work of separation": {"bar": "missed, with an error in a change of 1.18 J/m², against a bar of 0.45 and 1.44 for predicting no change", "least_change_taken_as_resolved": "1.45 J/m²"}, "contact potential": {"bar": "missed, with an error in a change of 0.41 eV, against a bar of 0.30 and 0.82 for predicting no change", "least_change_taken_as_resolved": "0.45 eV"}}}, "warnings": ["Nothing tests how far the two crystals would react in time, or whether this interface could be grown. Other faces, endings or oxygen contents can give very different values."], "caution": "Some of these results are doubtful; see the notes after them.", "substrate": {"formula": "PtGe2", "space_group": "Pnnm", "lattice_lengths_A": [5.759, 6.216, 2.939], "face": "(010)", "cells_in_the_ending": 1, "outer_planes_before_relaxing": "Ge, Pt at 0.8 Å, Ge at 1.6 Å", "on_the_relaxed_bare_face": "each element's outermost atom lies at a depth of 0.0 Å for Ge and 1.0 Å for Pt", "bare_work_function_eV": 4.66}, "film": {"formula": "TaSb2", "space_group": "C2/m", "lattice_lengths_A": [10.245, 3.672, 8.328], "face": "(20-1)", "cells_in_the_ending": 1, "outer_planes_before_relaxing": "Sb, Sb at 0.3 Å, Ta at 1.0 Å, Ta at 2.1 Å", "on_the_relaxed_bare_face": "each element's outermost atom lies at a depth of 0.0 Å for Sb and 1.0 Å for Ta", "note": "The lattice lengths are the unstrained crystal's, and the bare levels the strained film's.", "bare_work_function_eV": 4.98}, "fit": "4 cells of TaSb₂(20-1) on 6 of PtGe₂(010), with [1-32] along [001], in 101.5 Å² and 144 atoms; the film is strained by −1.1% and −3.4% in the plane and +1.7% along its normal", "values": {"work_of_separation_J_per_m2": 1.67, "shortest_distance_across_A": 2.56, "contact_potential_eV": 0.31}, "standard_errors": {}, "definitions": {"work_of_separation_J_per_m2": "The energy to part the interface into two relaxed slabs, with the film still strained.", "shortest_distance_across_A": "The shortest distance between an atom of the substrate and one of the film.", "contact_potential_eV": "The film's work function less the substrate's, on the bare faces that join."}, "search": ["the learned potential PET-MAD, with D3's dispersion, relaxed 32 placings, and has a work of separation of 1.75 J/m² for this one", "PtGe₂ ends, before relaxing and in one cell of its face, in Ge, Pt at 0.8 Å, Ge at 1.6 Å", "TaSb₂ ends, before relaxing and in one cell of its face, in Sb, Sb at 0.3 Å, Ta at 1.0 Å, Ta at 2.1 Å"], "other_endings": [], "bonding": "shortest distance across 2.56 Å (Sb–Ge, the film's atom first); contacts within 1.17 times their covalent radii and 0.7 Å of both atoms' shortest: Sb–Ge 5.9 per nm² at 2.56–2.94 Å, Ta–Ge 2.0 per nm² at 2.76–2.83 Å, Sb–Pt 4.9 per nm² at 2.79–3.11 Å", "structure": {"cell_A": [[8.816, 0.0, 0.0], [0.0, 11.518, 0.0], [0.0, 0.0, 40.32]], "symbols": "Ge Pt Ge Ge Pt Ge Ge Pt Ge Ge Pt Ge Ge Pt Ge Ge Pt Ge Ge Pt Ge Ge Pt Ge Ge Pt Ge Ge Pt Ge Ge Pt Ge Ge Pt Ge Ge Pt Ge Ge Pt Ge Ge Pt Ge Ge Pt Ge Ge Pt Ge Ge Pt Ge Ge Pt Ge Ge Pt Ge Ge Pt Ge Ge Pt Ge Ge Pt Ge Ge Pt Ge Sb Sb Ta Ta Sb Sb Sb Sb Ta Ta Sb Sb Sb Sb Ta Ta Sb Sb Sb Sb Ta Ta Sb Sb Sb Sb Ta Ta Sb Sb Sb Sb Ta Ta Sb Sb Sb Sb Ta Ta Sb Sb Sb Sb Ta Ta Sb Sb Sb Sb Ta Ta Sb Sb Sb Sb Ta Ta Sb Sb Sb Sb Ta Ta Sb Sb Sb Sb Ta Ta Sb Sb", "substrate_atoms": 72, "positions_from_the_learned_potential_A": [[0.0, 4.78, 7.05], [1.47, 2.92, 7.92], [0.01, 0.99, 8.6], [1.47, 3.84, 10.19], [0.0, 0.01, 10.94], [1.47, 1.9, 11.75], [8.8, 4.79, 13.24], [1.46, 2.89, 14.03], [0.02, 0.95, 14.85], [1.41, 3.97, 16.25], [0.15, 0.05, 17.17], [1.64, 2.0, 17.62], [0.0, 10.54, 7.05], [1.47, 8.68, 7.92], [0.01, 6.75, 8.6], [1.47, 9.6, 10.19], [0.0, 5.77, 10.94], [1.47, 7.65, 11.75], [0.02, 10.56, 13.25], [1.49, 8.64, 14.07], [8.81, 6.72, 14.81], [1.6, 9.64, 16.39], [8.76, 5.82, 17.12], [1.28, 7.84, 18.12], [2.94, 4.78, 7.05], [4.41, 2.92, 7.92], [2.95, 0.99, 8.6], [4.41, 3.84, 10.19], [2.94, 0.01, 10.94], [4.41, 1.9, 11.75], [2.95, 4.8, 13.25], [4.39, 2.88, 14.07], [2.96, 0.96, 14.81], [4.27, 3.85, 16.4], [3.11, 0.1, 17.13], [4.66, 2.01, 18.08], [2.94, 10.54, 7.05], [4.41, 8.68, 7.92], [2.95, 6.75, 8.6], [4.41, 9.6, 10.19], [2.94, 5.77, 10.94], [4.41, 7.65, 11.75], [2.93, 10.54, 13.24], [4.42, 8.66, 14.03], [2.93, 6.72, 14.85], [4.47, 9.71, 16.28], [2.74, 5.88, 17.19], [4.27, 7.76, 17.69], [5.88, 4.78, 7.05], [7.35, 2.92, 7.92], [5.88, 0.99, 8.6], [7.35, 3.84, 10.19], [5.88, 0.01, 10.94], [7.35, 1.9, 11.75], [5.86, 4.78, 13.24], [7.33, 2.89, 14.06], [5.89, 0.96, 14.86], [7.27, 3.97, 16.32], [5.96, 0.01, 17.17], [7.48, 1.96, 17.74], [5.88, 10.54, 7.05], [7.35, 8.68, 7.92], [5.88, 6.75, 8.6], [7.35, 9.6, 10.19], [5.88, 5.77, 10.94], [7.35, 7.65, 11.75], [5.88, 10.57, 13.25], [7.36, 8.65, 14.04], [5.84, 6.69, 14.82], [7.45, 9.75, 16.27], [5.66, 5.78, 17.13], [7.2, 7.69, 17.53], [2.78, 2.27, 33.27], [8.42, 4.75, 33.03], [0.17, 2.01, 32.14], [6.7, 6.1, 31.02], [7.22, 3.41, 30.47], [1.81, 3.02, 30.05], [2.17, 0.45, 28.1], [7.79, 2.92, 27.78], [1.7, 3.11, 27.12], [6.09, 4.28, 25.94], [8.81, 4.47, 25.29], [1.2, 1.18, 24.97], [6.02, 4.36, 22.97], [0.65, 3.98, 22.66], [0.97, 1.24, 22.07], [7.82, 5.4, 20.93], [8.07, 2.7, 20.18], [2.58, 2.29, 20.06], [0.58, 10.91, 33.27], [6.22, 1.87, 33.03], [6.78, 10.65, 32.14], [4.5, 3.22, 31.02], [5.02, 0.53, 30.47], [8.43, 0.14, 30.05], [8.78, 9.09, 28.1], [5.59, 0.04, 27.78], [8.31, 0.23, 27.12], [3.88, 1.4, 25.94], [6.6, 1.59, 25.29], [7.81, 9.82, 24.97], [3.71, 1.49, 23.02], [7.07, 1.08, 22.59], [7.7, 9.96, 22.01], [5.31, 2.38, 20.81], [5.88, 11.19, 19.91], [0.62, 10.83, 19.79], [7.19, 8.03, 33.27], [4.01, 10.51, 33.03], [4.57, 7.77, 32.14], [2.29, 0.34, 31.02], [2.81, 9.17, 30.47], [6.22, 8.77, 30.05], [6.58, 6.21, 28.1], [3.39, 8.68, 27.78], [6.1, 8.87, 27.12], [1.68, 10.04, 25.94], [4.4, 10.23, 25.29], [5.61, 6.94, 24.97], [1.55, 10.12, 23.01], [5.0, 9.75, 22.64], [5.51, 7.03, 22.04], [3.22, 11.13, 20.92], [3.82, 8.47, 20.15], [7.23, 8.04, 20.06], [4.99, 5.15, 33.27], [1.81, 7.63, 33.03], [2.37, 4.89, 32.14], [0.09, 8.98, 31.02], [0.61, 6.29, 30.47], [4.02, 5.9, 30.05], [4.38, 3.33, 28.1], [1.18, 5.8, 27.78], [3.9, 5.99, 27.12], [8.29, 7.16, 25.94], [2.2, 7.35, 25.29], [3.4, 4.06, 24.97], [8.21, 7.28, 23.03], [2.79, 6.85, 22.61], [3.36, 4.2, 21.99], [1.1, 8.21, 20.86], [1.65, 5.5, 19.84], [5.26, 5.07, 19.79]], "relaxed_positions_A": [[0.0, 4.78, 7.05], [1.47, 2.92, 7.92], [0.01, 0.99, 8.6], [1.47, 3.84, 10.19], [0.0, 0.01, 10.94], [1.47, 1.9, 11.75], [8.82, 4.8, 13.25], [1.47, 2.91, 14.02], [0.03, 0.99, 14.83], [1.48, 3.97, 16.25], [0.14, 0.06, 17.18], [1.67, 1.99, 17.61], [0.0, 10.54, 7.05], [1.47, 8.68, 7.92], [0.01, 6.75, 8.6], [1.47, 9.6, 10.19], [0.0, 5.77, 10.94], [1.47, 7.65, 11.75], [0.03, 10.57, 13.26], [1.51, 8.66, 14.07], [8.84, 6.75, 14.8], [1.59, 9.65, 16.39], [8.89, 5.87, 17.12], [1.36, 7.85, 18.13], [2.94, 4.78, 7.05], [4.41, 2.92, 7.92], [2.95, 0.99, 8.6], [4.41, 3.84, 10.19], [2.94, 0.01, 10.94], [4.41, 1.9, 11.75], [2.96, 4.8, 13.26], [4.42, 2.9, 14.06], [2.97, 0.99, 14.8], [4.35, 3.87, 16.38], [3.09, 0.08, 17.1], [4.72, 2.06, 18.07], [2.94, 10.54, 7.05], [4.41, 8.68, 7.92], [2.95, 6.75, 8.6], [4.41, 9.6, 10.19], [2.94, 5.77, 10.94], [4.41, 7.65, 11.75], [2.95, 10.57, 13.26], [4.44, 8.68, 14.02], [2.96, 6.76, 14.81], [4.51, 9.73, 16.27], [2.85, 5.88, 17.11], [4.31, 7.78, 17.66], [5.88, 4.78, 7.05], [7.35, 2.92, 7.92], [5.88, 0.99, 8.6], [7.35, 3.84, 10.19], [5.88, 0.01, 10.94], [7.35, 1.9, 11.75], [5.87, 4.81, 13.25], [7.33, 2.91, 14.05], [5.9, 0.99, 14.82], [7.34, 4.03, 16.3], [5.96, 0.09, 17.15], [7.52, 2.01, 17.69], [5.88, 10.54, 7.05], [7.35, 8.68, 7.92], [5.88, 6.75, 8.6], [7.35, 9.6, 10.19], [5.88, 5.77, 10.94], [7.35, 7.65, 11.75], [5.9, 10.57, 13.25], [7.4, 8.67, 14.03], [5.88, 6.74, 14.8], [7.43, 9.75, 16.29], [5.73, 5.81, 17.14], [7.27, 7.7, 17.56], [2.72, 2.26, 33.33], [8.36, 4.74, 33.08], [0.11, 2.01, 32.19], [6.64, 6.1, 31.08], [7.16, 3.4, 30.53], [1.76, 3.01, 30.1], [2.11, 0.44, 28.15], [7.74, 2.92, 27.83], [1.64, 3.1, 27.18], [6.03, 4.27, 25.99], [8.75, 4.47, 25.34], [1.14, 1.18, 25.02], [5.91, 4.35, 23.0], [0.52, 3.97, 22.68], [0.93, 1.24, 22.08], [7.65, 5.33, 20.93], [8.05, 2.66, 20.18], [2.57, 2.25, 20.07], [0.52, 10.9, 33.33], [6.16, 1.86, 33.08], [6.72, 10.64, 32.19], [4.44, 3.22, 31.08], [4.96, 0.52, 30.53], [8.37, 0.13, 30.1], [8.73, 9.08, 28.15], [5.53, 0.04, 27.83], [8.25, 0.22, 27.18], [3.83, 1.39, 25.99], [6.55, 1.59, 25.34], [7.75, 9.81, 25.02], [3.67, 1.49, 23.01], [7.02, 1.08, 22.62], [7.63, 9.96, 22.02], [5.3, 2.41, 20.82], [5.81, 11.24, 19.92], [0.54, 10.85, 19.84], [7.13, 8.02, 33.33], [3.96, 10.5, 33.08], [4.52, 7.76, 32.19], [2.24, 0.34, 31.08], [2.75, 9.16, 30.53], [6.16, 8.77, 30.1], [6.52, 6.2, 28.15], [3.33, 8.67, 27.83], [6.04, 8.86, 27.18], [1.62, 10.03, 25.99], [4.34, 10.22, 25.34], [5.55, 6.93, 25.02], [1.49, 10.11, 23.01], [4.93, 9.75, 22.67], [5.42, 7.03, 22.07], [3.16, 11.09, 20.91], [3.77, 8.44, 20.15], [7.16, 8.01, 20.1], [4.93, 5.14, 33.33], [1.75, 7.62, 33.08], [2.31, 4.88, 32.19], [0.03, 8.97, 31.08], [0.55, 6.28, 30.53], [3.96, 5.89, 30.1], [4.32, 3.32, 28.15], [1.12, 5.79, 27.83], [3.84, 5.98, 27.18], [8.23, 7.15, 25.99], [2.14, 7.35, 25.34], [3.35, 4.06, 25.02], [8.13, 7.26, 23.04], [2.69, 6.84, 22.63], [3.22, 4.2, 22.0], [1.04, 8.2, 20.85], [1.46, 5.5, 19.86], [5.07, 5.1, 19.85]], "largest_force_eV_per_A": 0.066}, "notes_on_the_results": {"warnings": ["TaSb₂ has few states at its Fermi level, which its faces, strain or doping can therefore move, and it's calculated without spin–orbit coupling."]}, "run_times": ["structure search with the learned potential PET-MAD and D3 (144 atoms): 154 s on 16 vCPUs (AMD EPYC).", "r²SCAN+rVV10 relaxation of a slab in our DFT code, 3 runs (72 to 144 atoms): 211 to 434 s each on 16 vCPUs (AMD EPYC, Intel Xeon).", "r²SCAN+rVV10 single point of a slab in our DFT code (144 atoms): 402 s on 60 vCPUs (AMD EPYC).", "r²SCAN+rVV10 single point of a slab in our DFT code, 2 runs (72 atoms): 168 to 347 s each on 16 vCPUs (Intel Xeon)."]}